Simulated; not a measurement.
{"formula": "TiRuAs", "space_group": "P-62m", "property": "plasma frequency and Fermi velocity", "method": {"name": "r²SCAN", "program": "The DFT code and BoltzTraP2 26.3.1", "known_error": "In our tests on 28 metals, its plasma frequencies missed the measured ones by 13% in the median and were mostly too high, most of all in the magnets Fe and FeSn, at 1.7 and 2.6 times the measured."}, "notes": ["BoltzTraP2 interpolated the bands from 351 irreducible k-points. The sums over the Fermi surface are at 300 K, without spin–orbit coupling. The plasma frequency is Drude's, unscreened. All electrons are taken to have one mean free path λ, which isn't calculated. Correlations that make electrons heavier are left out."], "caution": "The crystal's structure or ground state is in some doubt; see the notes after the results.", "structure": {"cell": {"a": 6.404, "c": 3.776}, "sites": [["Ti", "3f", 0.4187, 0, 0], ["Ru", "3g", 0.7507, 0, 0.5], ["As", "1a", 0, 0, 0], ["As", "2d", "1/3", "2/3", 0.5]], "relaxed_in": "r²SCAN", "starting_structure": "a calculated one from the Open Quantum Materials Database"}, "values": {"plasma_frequency_eV": 2.56, "rms_fermi_velocity_1e5_m_per_s": 1.85, "resistivity_times_mean_free_path_1e-16_ohm_m2": 15.5, "lowest_plasma_frequency_eV": 1.74, "highest_plasma_frequency_eV": 3.68, "resistivity_times_mean_free_path_along_best_axis_1e-16_ohm_m2": 7.66, "resistivity_times_mean_free_path_along_worst_axis_1e-16_ohm_m2": 31.6}, "ground_state": {"method": "r²SCAN", "program": "dft", "energy_above_hull_meV_per_atom": 35, "magnetic_order": "none"}, "notes_on_the_results": {"notes": ["The plasma frequency is 1.74 eV in the ab plane and 3.68 along c, with a root mean square of 2.56. On their own k-mesh, these sums have 1.09 states per eV and atom at the Fermi level.", "The resistivity times λ is 31.6 × 10⁻¹⁶ Ω m² in the ab plane and 7.66 along c, with a harmonic mean of 15.5.", "The remaining notes are on the crystal's structure and ground state.", "Another structure of this formula, one from the Materials Project in space group Ima2, lies 15 meV per atom below the crystal."]}, "run_times": {"this_property": ["r²SCAN single point with band energies, 2 runs (9 atoms, 396 k-points): 25 s (bands at 70 k-points) and 32 s (bands at 126 k-points) on 4 vCPUs (AMD EPYC).", "r²SCAN single point with band energies, 3 runs (9 atoms, 396 k-points): from 13 s (bands at 351 k-points) to 21 s (bands at 320 k-points) on 16 vCPUs (AMD EPYC), summing to 52 s.", "BoltzTraP2, band interpolation and Boltzmann transport, 3 runs (9 atoms, 7 bands): from 4 s (70 irreducible k-points) to 5 s (351 irreducible k-points) on 4 vCPUs (AMD EPYC), summing to 13 s.", "Together these used 19 vCPU-minutes."]}}